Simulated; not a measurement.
{"formula": "Sr3CrSn2O9", "space_group": "C2/m", "property": "Mössbauer parameters", "of": {"nucleus": "119Sn"}, "method": {"name": "r²SCAN", "program": "dft", "known_error": "In our tests its isomer shifts missed 27 measured ones by 0.12 mm/s on average, and its splittings were typically a quarter off, and too large for tin(II)."}, "notes": ["The parameters are for atoms at rest. Velocities are for the γ ray of 23.87 keV. They are calculated without the U, on the structure and in the magnetic order that r²SCAN+U gave. The splitting has the sign of eQVzz, for the excited level's tabulated quadrupole moment Q of −132 mb (Stone, IAEA, INDC(NDS)-0833, 2021).", "The hyperfine field rests on the calculated magnetic order, leaves out its orbital and dipolar parts, and isn't given as a value. At Sb in Pd₂MnSb it was 15% too large (Phys. Rev. C 13, OSTI 7362589).", "The isomer shift is against CaSnO₃ or SnO₂, from the density at the nucleus by a straight line that is fitted to the measured shifts of 27 sites. How well it ranks similar crystals hasn't been tested.", "Spin–orbit coupling is left out, which can move the gradients at and beside Sn. In our tests it moved some heavy elements' by next to nothing, and Bi's in Bi₂Se₃ by over half.", "The gradients are those of the magnetic state, whose order, uneven filling of the orbitals or slight distortion can give a site a gradient or an asymmetry that the structure's symmetry forbids.", "The remaining notes are on the crystal's structure and ground state.", "r²SCAN+U can choose the wrong magnetic order, or give one to a crystal that really has none.", "With a U, an order of the d orbitals can distort a crystal far more than it really does."], "caution": "The crystal's structure or ground state is in some doubt; see the notes after the results.", "values": {"sites": {"Sn": {"isomer_shift_mm_per_s": -0.03, "quadrupole_splitting_mm_per_s": 0.23, "Vzz_1e21_V_per_m2": -2.72, "asymmetry": 0.25, "Vzz_axis": "towards a neighbouring O", "contact_hyperfine_field_T": null}}}, "structure": {"cell": {"a": 9.8, "b": 5.604, "c": 6.901, "beta": 90.45}, "sites": [["Sr", "2a", 0, 0, 0], ["Sr", "4i", 0.3328, 0, 0.6644], ["Cr", "2c", 0, 0, 0.5], ["Sn", "4i", 0.3351, 0, 0.1737], ["O", "2b", 0, 0.5, 0], ["O", "4e", 0.25, 0.25, 0], ["O", "4i", 0.174, 0, 0.3551], ["O", "8j", 0.0699, 0.2394, 0.6663]], "relaxed_in": "r²SCAN+U (U = 1 eV on Cr)", "starting_structure": "a calculated one from the Alexandria database"}, "ground_state": {"method": "r²SCAN+U", "program": "dft", "energy_above_hull_meV_per_atom": 53, "magnetic_order": "antiferromagnetic"}, "notes_on_the_results": {"notes": ["At Sn the calculation gives a contact hyperfine field of size 1.5 T.", "By Löwdin's projections, Sn's valence shell holds 0.71 s and 1.52 p electrons, of which the p orbital along the axis of Vzz holds 0.51 electrons, and the two across it 0.50 each on average. These counts move charge from anions to cations, so they compare only between sites with like neighbours, and to about 0.03 electron. In our tests an imbalance of under 0.2 electron followed the gradient poorly. In a few test crystals an s electron was worth about +3.6 mm/s of shift, and a p electron −0.4.", "The remaining notes are on the crystal's structure and ground state.", "The crystal's relaxation began in space group P-3m1 with 15 atoms in the primitive cell, and didn't keep that symmetry.", "The electrons with a U may settle in several states, and this is the lowest that a search found in this cell.", "In our tests on oxides of tetravalent or pentavalent Cr, so narrow a gap in r²SCAN with a U was typically a quarter of HSE06's. So it may be several times too narrow, though the only one that we could set against measurement was too wide."]}, "run_times": {"this_property": ["r²SCAN single point, 3 runs (30 atoms, spin-polarised): from 31 s (24 k-points) to 74 s (96 k-points) on 16 vCPUs (AMD EPYC), summing to 2.8 min.", "r²SCAN single point with electric field gradients (30 atoms, 96 k-points, spin-polarised): 50 s on 16 vCPUs (AMD EPYC).", "Together these used 59 vCPU-minutes."]}}